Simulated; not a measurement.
{"formula": "PtCu2AuZn4", "space_group": "Pmm2", "property": "Bader charges", "method": {"name": "r²SCAN, with Bader's analysis of the density", "program": "our DFT code", "known_error": "In our tests on over 100 crystals, our DFT code's and VASP's mean charges of an element differed by 0.01 e in the median, and by about 0.3 e at most, in perchlorates, where our DFT code's match a calculation with all the electrons."}, "notes": ["A Bader charge is not an oxidation state: in a salt it's usually smaller, and in an alloy it also counts how the atoms share the space.", "Our own script averages the atoms' charges, and gives any maximum of the density on a bond between two like atoms of a non-metal or metalloid to those atoms.", "Electrons between the atoms, as in an electride, count as an atom's unless the density has a maximum there.", "The values leave out spin–orbit coupling."], "structure": {"cell": {"a": 4.383, "b": 5.474, "c": 4.584}, "sites": [["Pt", "1a", 0, 0, 0], ["Cu", "1b", 0, 0.5, -0.0018], ["Cu", "1c", 0.5, 0, 0.6371], ["Au", "1d", 0.5, 0.5, 0.6285], ["Zn", "2g", 0, 0.2425, 0.4986], ["Zn", "2h", 0.5, 0.2454, 0.128]], "relaxed_in": "r²SCAN", "starting_structure": "a calculated one from the Open Quantum Materials Database"}, "values": {"mean_charges_e": {"Pt": -1.04, "Cu": 0.1, "Au": -0.84, "Zn": 0.42}, "mean_basin_volumes_Å3": {"Pt": 19.8, "Cu": 12.1, "Au": 19.8, "Zn": 11.6}}, "ground_state": {"method": "r²SCAN", "program": "our DFT code", "energy_above_hull_meV_per_atom": 5, "magnetic_order": "none"}, "run_times": {"this_property": ["Our DFT code, r²SCAN single point with Bader charges (8 atoms, 768 k-points): 59 s on 4 vCPUs (AMD EPYC)."]}}